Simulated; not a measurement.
{"formula": "Sr4SbAsI2", "space_group": "P2/m", "property": "Bader charges", "method": {"name": "r²SCAN+rVV10, with Bader's analysis of the density", "program": "our DFT code", "known_error": "In our tests on over 100 crystals, our DFT code's and VASP's mean charges of an element differed by 0.01 e in the median, and by about 0.3 e at most, in perchlorates, where our DFT code's match a calculation with all the electrons."}, "notes": ["A Bader charge is not an oxidation state: in a salt it's usually smaller, and in an alloy it also counts how the atoms share the space.", "Our own script averages the atoms' charges, and gives any maximum of the density on a bond between two like atoms of a non-metal or metalloid to those atoms.", "The values leave out spin–orbit coupling.", "The remaining notes are on the crystal's structure and ground state.", "The gap in r²SCAN+rVV10 is typically 20 to 30% too narrow, by our tests."], "structure": {"cell": {"a": 8.167, "b": 4.705, "c": 8.244, "beta": 109.28}, "sites": [["Sr", "2m", 0.2744, 0, 0.796], ["Sr", "2n", 0.2466, 0.5, 0.208], ["Sb", "1a", 0, 0, 0], ["As", "1e", 0.5, 0.5, 0], ["I", "1f", 0, 0.5, 0.5], ["I", "1g", 0.5, 0, 0.5]], "relaxed_in": "r²SCAN+rVV10", "starting_structure": "a calculated one from the Alexandria database"}, "values": {"mean_charges_e": {"Sr": 1.44, "Sb": -1.99, "As": -2.04, "I": -0.87}, "mean_basin_volumes_Å3": {"Sr": 21.5, "Sb": 55.5, "As": 48.5, "I": 54.5}}, "ground_state": {"method": "r²SCAN+rVV10", "program": "our DFT code", "energy_above_hull_meV_per_atom": 13, "magnetic_order": "none"}, "run_times": {"this_property": ["Our DFT code, r²SCAN+rVV10 single point with Bader charges (8 atoms, 120 k-points): 48 s on 4 vCPUs (Intel Xeon)."]}}